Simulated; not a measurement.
{"formula": "PdSnSe2", "space_group": "Pmn2_1", "property": "optical response and colour of a metal", "method": {"name": "r²SCAN", "program": "dft", "known_error": "In our tests on 21 metals, its reflectance near 633 nm missed the measured one by 4 percentage points in the median, but by 19 to 28 in copper, TiN and AuAl₂, and in an earlier test by 38 in VN."}, "notes": ["The spectrum is that of independent particles, without local fields or spin–orbit coupling. The free electrons' damping isn't calculated, but taken as 0.1 eV. The transitions between bands are smeared by 0.1 eV, and their lifetimes, which would smooth peaks and dips, are left out.", "A reflectance is a flat surface's at normal incidence, and the colour is that of its mirror reflection in daylight. They and ε are means over polarisations. The film is free-standing and has that mean ε, and the sunlight is AM1.5G. The sphere is far smaller than the wavelength, and a value for a range is a mean over photon energy. The dip is the lowest clear local minimum from 390 to 750 nm, and its place is only rough.", "The lowest plasmon is taken as the first energy at which ε₁ rises through zero with an ε₂ under 2, or under 5 if that zero is sharp. The strongest peak of energy loss can lie far higher. Over 8 eV ε₁ often grazes zero, so the plasmon can be many eV wide, and another zero could have counted. Its energy hasn't been tested against measurement."], "structure": {"cell": {"a": 4.009, "b": 8.708, "c": 5.053}, "sites": [["Pd", "2a", 0, 0.1766, 0], ["Sn", "2a", 0, 0.709, 0.1707], ["Se", "2a", 0, 0.3969, 0.3156], ["Se", "2a", 0, 0.9325, 0.7632]], "relaxed_in": "r²SCAN", "starting_structure": "a calculated one from the Alexandria database"}, "values": {"unscreened_plasma_energy_of_free_electrons_eV": 2.36, "least_unscreened_plasma_energy_over_polarisations_eV": 1.3, "polarisation_of_plasmon_and_onset": "along a", "lowest_plasmon_eV": 18.14, "interband_onset_eV": null, "reflectance_percent": {"450 nm": 52, "550 nm": 48, "633 nm": 49, "650 nm": 49}, "permittivity_at_633_nm": {"ε1": 7.4, "ε2": 19}, "dip_in_reflectance": {"wavelength_nm": 560, "reflectance_percent": 48}, "interband_ε2": {"0.5 eV": 14, "0.75 eV": 17, "1 eV": 29, "1.25 eV": 28, "1.5 eV": 19, "2 eV": 19, "3 eV": 16, "5 eV": 7.3}, "colour_CIELAB": {"L*": 75, "a*": 0, "b*": -3, "C*": 3}, "sunlight_absorbed_by_an_opaque_piece_percent": 49, "daylight_through_a_10_nm_film_percent": 23, "width_of_hyperbolic_range_eV": 0.13, "absorption_of_a_small_sphere_in_water_um2_per_um3": {"400 to 700 nm": 13, "700 to 1350 nm": 4.7}, "mean_interband_ε2_from_800_to_2500_nm": 22}, "ground_state": {"method": "r²SCAN", "program": "dft", "energy_above_hull_meV_per_atom": 39, "magnetic_order": "none"}, "notes_on_the_results": {"notes": ["The free electrons' plasma energy is 2.36 eV (3.3 along a, 1.3 along b and 2.0 along c). The plasmon is given for light polarised along a, where the crystal conducts best. That polarisation's ε₁ first rises through zero at 0.60 eV, but with an ε₂ of 19 that is too damped to count as a plasmon. The lowest zero that is sharp, or has little loss, is the plasmon at 18.14 eV.", "Up to 8 eV, the mean ε₂ of the transitions between bands has a local peak of 31 at 1.1 eV. For light polarised along a, the ε₂ of the transitions between bands is already over 1 at 0.3 eV, the lowest energy that is looked at, so no onset is given. A clear window, in which it stays under 1 just above the plasmon, is looked for only where the plasmon lies under 5 eV.", "At 633 nm, depending on the polarisation, it reflects 49% along a, 45% along b and 52% along c, a contrast of 8 points by the unrounded values.", "The absorption of a small sphere of it in water has no strong, clear peak between 0.5 and 5 eV, but rises to 70 μm² per μm³ by 5 eV. The sphere's plasmon needs ε₁ near −3.5 and a small ε₂.", "From 0.33 eV to 0.46 eV the crystal is hyperbolic: ε₁ is negative for one polarisation and positive for another, and in both larger in size than ε₂. The loss matters least at 0.40 eV, where ε is −43 + 31i along a, 25 + 18i along b and 7.1 + 19i along c. Its lower end is set by the positive ε₁, and just beyond it ε is 20 + 21i along b. Its upper end is set by the negative ε₁, and just beyond it ε is −23 + 23i along a."]}, "run_times": {"this_property": ["r²SCAN single point with independent-particle optics (8 atoms, 336 k-points, 168-point k-mesh for the optics, 127 bands, k·p interpolation between the k-points): 1.8 min on 4 vCPUs (AMD EPYC)."]}}